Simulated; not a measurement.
{"formula": "ZrHg2In", "space_group": "P4/mmm", "property": "plasma frequency and Fermi velocity", "method": {"name": "r²SCAN", "program": "The DFT code and BoltzTraP2 26.3.1", "known_error": "In our tests on 28 metals, its plasma frequencies missed the measured ones by 13% in the median and were mostly too high, most of all in the magnets Fe and FeSn, at 1.7 and 2.6 times the measured."}, "notes": ["BoltzTraP2 interpolated the bands from 231 irreducible k-points. The sums over the Fermi surface are at 300 K, without spin–orbit coupling. The plasma frequency is Drude's, unscreened. All electrons are taken to have one mean free path λ, which isn't calculated. Correlations that make electrons heavier are left out."], "values": {"plasma_frequency_eV": 4.62, "rms_fermi_velocity_1e5_m_per_s": 7.01, "resistivity_times_mean_free_path_1e-16_ohm_m2": 17.4, "lowest_plasma_frequency_eV": 4.32, "highest_plasma_frequency_eV": 4.76, "resistivity_times_mean_free_path_along_best_axis_1e-16_ohm_m2": 16.2, "resistivity_times_mean_free_path_along_worst_axis_1e-16_ohm_m2": 20.6}, "structure": {"cell": {"a": 4.373, "c": 4.479}, "sites": [["Zr", "1a", 0, 0, 0], ["Hg", "2e", 0, 0.5, 0.5], ["In", "1c", 0.5, 0.5, 0]], "relaxed_in": "r²SCAN", "starting_structure": "a calculated one from the Alexandria database"}, "ground_state": {"method": "r²SCAN", "program": "dft", "energy_above_hull_meV_per_atom": 0, "magnetic_order": "none"}, "notes_on_the_results": {"notes": ["The plasma frequency is 4.76 eV in the ab plane and 4.32 along c, with a root mean square of 4.62. On their own k-mesh, these sums have 0.36 states per eV and atom at the Fermi level.", "The resistivity times λ is 16.2 × 10⁻¹⁶ Ω m² in the ab plane and 20.6 along c, with a harmonic mean of 17.4."]}, "run_times": {"this_property": ["r²SCAN single point with band energies, 3 runs (4 atoms, 500 k-points): from 10 s (bands at 100 k-points) to 21 s (bands at 231 k-points) on 4 vCPUs (Intel Xeon), summing to 50 s.", "BoltzTraP2, band interpolation and Boltzmann transport, 2 runs (4 atoms, 3 bands): 7 s (100 irreducible k-points) and 7 s (231 irreducible k-points) on 4 vCPUs (AMD EPYC).", "Together these used 4.3 vCPU-minutes."]}}